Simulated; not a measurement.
{"formula": "Th2RuIr3Si4", "space_group": "P-4m2", "property": "relaxed structure and formation energy", "method": {"name": "r²SCAN", "program": "our DFT code", "known_error": "On alloys and other crystals with few anions or none in our tests, it missed measured formation enthalpies by 0.05 eV per atom and volumes by 1.5% on average. Its competing phases and elements may have used any of our builds. Put on one zero, their energies agreed within 0.13 meV per atom in nine of ten, but about one magnetic run in fifty ended in another state."}, "notes": ["A learned potential took the relaxation's first steps, and DFT finished it. No distortion of lower symmetry was looked for, except any that an order of spins or orbitals brings, so the crystal may be unstable against one.", "The values with spin–orbit coupling rest on a further run, with no atom moved. All the others leave it out. In our tests on ThN and ThTe, the coupling raised the formation energy by 0.01 eV per atom in our DFT code, but by 0.06 and 0.03 in VASP.", "The hull is built from a list of measured and predicted phases of these elements, in the same method. Most of those were relaxed by a learned potential and then loosely by DFT, which in a few left the potential's cell as it was.", "In our tests the cohesive energies of 22 transition metals missed by 0.4 eV per atom on average, and a compound carries its elements' errors in proportion.", "In our tests the cohesive energies of Th to Cm missed by up to 1 eV per atom.", "The states at the Fermi level are averaged over about 0.1 eV.", "A label such as Ir1 counts that element's sites, in the structure's order.", "The formation energy is relative to fcc Th, hcp Ru, fcc Ir and diamond Si.", "Our list of phases has no other structure of this formula, so none was compared.", "Thorium has no stable isotope, so this crystal is radioactive."], "values": {"formation_energy_eV_per_atom": -1.128, "energy_above_hull_meV_per_atom": 0, "cohesive_energy_eV_per_atom": 6.95, "band_gap_eV": 0.0, "states_at_fermi_level_per_eV_per_atom": 0.42, "unenhanced_sommerfeld_coefficient_mJ_per_K2_per_mol_of_atoms": 0.98, "density_g_per_cm3": 12.02, "volume_Å3_per_atom": 17.33, "magnetic_order": "none", "formation_energy_with_spin_orbit_eV_per_atom": -1.128, "band_gap_with_spin_orbit_eV": 0.0, "states_at_fermi_level_with_spin_orbit_per_eV_per_atom": 0.45, "dimensions_of_bonding": 3, "is_polar": false, "nearest_neighbours_Å": {"Ir–Si": 2.43, "Ru–Si": 2.43, "Th–Si": 3.19}, "neighbours": {"Th": "8 Si (4 at 3.19 and 4 at 3.24 Å), 6 Ir (4 at 3.20 and 2 at 3.26 Å) and 2 Ru at 3.26 Å [1 more Si at 3.70 Å]", "Ru": "4 Si at 2.43 Å, 4 Ir at 2.98 Å and 4 Th at 3.26 Å", "Ir1": "4 Si at 2.43 Å, 4 Ru at 2.98 Å and 4 Th at 3.26 Å", "Ir2": "5 Si (1 at 2.43 and 4 at 2.44 Å) and 4 Th at 3.20 Å", "Si1 and Si2": "4 Ir at 2.44 Å, 4 Si at 2.98 Å and 4 Th at 3.19 Å", "Si3": "2 Ru at 2.43 Å, 3 Ir at 2.43 Å and 4 Th at 3.24 Å [1 more Th at 3.70 Å]"}, "shortest_distances_of_other_pairs_Å": {"Ir–Ir": 3.87}, "lowest_mixture_of_other_formulas": [{"formula": "ThIr2Si2", "space_group": "P4/nmm", "share_of_atoms": 0.5, "formation_energy_eV_per_atom": -1.164, "structure_is_from": "the Materials Project"}, {"formula": "ThRuIrSi2", "space_group": "I-4m2", "share_of_atoms": 0.5, "formation_energy_eV_per_atom": -1.091, "structure_is_from": "Alexandria"}], "energy_above_that_mixture_meV_per_atom": 0}, "structure": {"cell": {"a": 4.212, "c": 9.767}, "sites": [["Th", "2g", 0, 0.5, 0.2544], ["Ru", "1a", 0, 0, 0], ["Ir", "1b", 0.5, 0.5, 0], ["Ir", "2g", 0, 0.5, 0.6267], ["Si", "1c", 0.5, 0.5, 0.5], ["Si", "1d", 0, 0, 0.5], ["Si", "2g", 0, 0.5, 0.8757]], "relaxed_in": "r²SCAN", "before_relaxation": {"source": "a calculated one from the Alexandria database", "space_group": "P-4m2", "cell": {"a": 4.223, "c": 9.823}, "sites": [["Th", "2g", 0, 0.5, 0.2539], ["Ru", "1a", 0, 0, 0], ["Ir", "1b", 0.5, 0.5, 0], ["Ir", "2g", 0, 0.5, 0.6272], ["Si", "1c", 0.5, 0.5, 0.5], ["Si", "1d", 0, 0, 0.5], ["Si", "2g", 0, 0.5, 0.8748]]}}, "notes_on_the_results": {"notes": ["No lower state came from starting with parallel or opposed spins."]}, "run_times": {"relaxation_and_ground_state": ["The learned potential PET-MAD, first guess at the structure, which DFT may not use (10 atoms): 18 s on 4 vCPUs (AMD EPYC).", "Our DFT code, r²SCAN single point, 10 runs: from 19 s (10 atoms, 196 k-points, light settings) to 82 s (20 atoms, 98 k-points, spin-polarised, light settings) on 4 vCPUs (Intel Xeon), summing to 6.9 min.", "Our DFT code, r²SCAN single point, 2 runs (20 atoms, 108 k-points, spin-polarised, light settings): 28 to 31 s each on 16 vCPUs (Intel Xeon).", "Our DFT code, r²SCAN relaxation (10 atoms, 256 k-points, 6 steps): 15 s on 16 vCPUs (Intel Xeon).", "Our DFT code, r²SCAN single point with band energies (10 atoms, 256 k-points, bands at 144 k-points): 12 s on 16 vCPUs (Intel Xeon).", "Our DFT code, r²SCAN single point with density of states (10 atoms, 147 k-points, 1,176-point k-mesh for the density of states): 34 s on 4 vCPUs (Intel Xeon).", "Our DFT code, r²SCAN+SOC single point with density of states (10 atoms, 147 k-points, 1,176-point k-mesh for the density of states): 40 s on 16 vCPUs (Intel Xeon).", "Together these used 65 vCPU-minutes."]}}